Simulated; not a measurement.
{"formula": "CoB2O4", "space_group": "C2/c", "property": "relaxed structure and formation energy", "method": {"name": "r²SCAN+U (U = 2.3 eV on Co)", "program": "dft", "known_error": "On oxides and halides with a U in our tests, it missed measured formation enthalpies by 0.03 eV per atom and volumes by 1% on average. Its competing phases and elements may have used any of our builds. Put on one zero, their energies agreed within 0.13 meV per atom in nine of ten, but about one magnetic run in fifty ended in another state."}, "notes": ["A learned potential took the relaxation's first steps, and DFT finished it. No distortion of lower symmetry was looked for, except any that an order of spins or orbitals brings, so the crystal may be unstable against one.", "The hull is built from a list of measured and predicted phases of these elements, in the same method. Most of those were relaxed by a learned potential and then loosely by DFT, which in a few left the potential's cell as it was.", "The energies of the metals with a U, and of O₂, F₂ and Cl₂, each have a shift that is fitted to measured formation enthalpies.", "A label such as O1 counts that element's sites, in the structure's order.", "The formation energy is relative to Co's fitted energy, α-rhombohedral B and O₂'s fitted energy.", "Our list of phases has no other structure of this formula, so none was compared.", "Its gap is called direct or indirect in the zone of the magnetic cell, which is twice as large as the crystal's primitive cell and folds its bands.", "In our tests on oxides, the gap in r²SCAN with a U missed measured ones by 0.5 eV on average, and was about as often too wide as too narrow.", "r²SCAN+U can choose the wrong magnetic order, or give one to a crystal that really has none."], "caution": "Some of these results are doubtful; see the notes after them.", "structure": {"cell": {"a": 9.354, "b": 5.616, "c": 4.429, "beta": 108.42}, "sites": [["Co", "4e", 0, 0.1568, 0.25], ["B", "8f", 0.1865, 0.3922, 0.875], ["O", "8f", 0.139, 0.4131, 0.533], ["O", "8f", 0.1448, 0.1527, 0.9781]], "relaxed_in": "r²SCAN+U (U = 2.3 eV on Co)", "before_relaxation": {"source": "a calculated one from the Materials Project", "space_group": "C2/c", "cell": {"a": 9.441, "b": 5.677, "c": 4.456, "beta": 108.07}, "sites": [["Co", "4e", 0, 0.1589, 0.25], ["B", "8f", 0.1867, 0.3924, 0.8758], ["O", "8f", 0.1393, 0.4135, 0.5343], ["O", "8f", 0.1451, 0.1532, 0.9791]]}}, "values": {"formation_energy_eV_per_atom": -2.267, "energy_above_hull_meV_per_atom": 47, "band_gap_eV": 3.14, "gap_is_direct": false, "least_direct_gap_eV": 3.17, "density_g_per_cm3": 4.35, "volume_Å3_per_atom": 7.88, "magnetic_order": "antiferromagnetic", "kind_of_order_is_decided_in_this_method": true, "net_moment_μB_per_formula_unit": 0.0, "dimensions_of_bonding": 3, "is_polar": false, "nearest_neighbours_Å": {"B–O": 1.44, "Co–O": 2.07}, "neighbours": {"Co": "6 O (2 at 2.07, 2 at 2.08 and 2 at 2.24 Å) [CoO₆ octahedron, angles 78 to 98°]", "B": "4 O (2 at 1.44, 1 at 1.51 and 1 at 1.53 Å)", "O1": "2 B at 1.44 Å (122° apart) and 1 Co at 2.07 Å", "O2": "2 B at 1.51 and 1.53 Å (87° apart) and 2 Co at 2.08 and 2.24 Å"}, "shortest_distances_of_other_pairs_Å": {"Co–Co": 2.83}, "lowest_mixture_of_other_formulas": [{"formula": "Co4B6O13", "space_group": "I-43m", "share_of_atoms": 0.657, "formation_energy_eV_per_atom": -2.239, "structure_is_from": "the Materials Project"}, {"formula": "CoB4O7", "space_group": "Pbca", "share_of_atoms": 0.343, "formation_energy_eV_per_atom": -2.457, "structure_is_from": "the Materials Project"}], "energy_above_that_mixture_meV_per_atom": 47}, "notes_on_the_results": {"notes": ["Through its 6 O, Co shares edges with 2 Co, and corners with 12 B. Through its 4 O, B shares an edge with 1 B, and corners with 6 Co and 2 B (B–O–B 122°).", "Occupations of the d shells' natural orbitals, out of 1 for each spin, with U = 2.3 eV on Co: Co, majority 1.00 × 5 and minority 0.99 × 2, 0.12, 0.10, 0.04.", "The electrons with a U may settle in several states, and this is the lowest that a search found in this cell."]}, "run_times": {"relaxation_and_ground_state": ["r²SCAN+U single point, 13 runs: from 5 s (14 atoms, 80 k-points, light settings) to 23 s (14 atoms, 80 k-points, spin-polarised, light settings) on 4 vCPUs, summing to 3.2 min.", "r²SCAN+U single point, 8 runs (spin-polarised): from 7 s (28 atoms, 40 k-points, light settings) to 24 s (28 atoms, 216 k-points) on 16 vCPUs (AMD EPYC), summing to 86 s.", "r²SCAN+U search for the lowest filling of the orbitals, 2 runs (spin-polarised, light settings): 27 s (28 atoms, 18 k-points) and 90 s (14 atoms, 30 k-points) on 4 vCPUs.", "r²SCAN+U relaxation (14 atoms, 80 k-points, spin-polarised, 6 steps): 20 s on 16 vCPUs (Intel Xeon).", "r²SCAN+U single point with band energies, 2 runs (28 atoms, 216 k-points, spin-polarised): 23 s (bands at 10 k-points) and 28 s (bands at 97 k-points) on 16 vCPUs (AMD EPYC).", "Together these used 62 vCPU-minutes."]}}